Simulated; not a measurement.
{"formula": "InP", "space_group": "F-43m", "property": "point defect", "of": {"defect": "interstitial Al"}, "method": {"name": "DD-RSH-CAM supercell at one k-point, with the atoms relaxed from where r²SCAN+rVV10 left them after a search in PBEsol, and corrected for its size, with r²SCAN+rVV10's changes of energy in a larger supercell of 128 atoms", "program": "VASP 6.6.1, with our DFT code for the band gap and the permittivities, and pydefect 0.10.1 for the correction", "known_error": "This sort of defect wasn't checked systematically, but donors' levels deeper than 0.1 eV were 0.4 eV from measured ones on average, and anion vacancies' 0.2 eV; those tests had no larger supercell and no relaxation in the hybrid. This method failed a later check on impurities of many sorts, though it would have passed without the cases in Ge. It missed 6 of 24 measured levels, and we allowed at most a fifth. With each missed one put at a band edge, it was off by 19% of the gap on average, and a guess of mid-gap by 28%. That leaves out 82 more, which it hadn't settled or hadn't been run for. Of the 17 in hosts other than Ge it missed 3, and was off by 14%, against that guess's 25%."}, "notes": ["Charges from +3 to −1 were calculated, in a supercell of 54 atoms whose images lie 12.5 Å apart. There, at one mean-value k-point, away from Γ, VASP relaxed 13 defect structures with PBEsol, and then, with r²SCAN+rVV10, the best at each charge that the defect held. A relaxation stops, often at its first step in the second functional, once it is predicted to gain under 4 meV more in the first or 8 meV in the second, and that gain is counted. One that runs out of steps may have up to 50 meV left. The size correction (after Kumagai and Oba) uses a static permittivity of 12.5.", "Each charge's spin was chosen at a k-point that splits degenerate levels, and in PBEsol unless another came close there, so a higher one may be the true one. Only its likeliest places were calculated, so a lower one may have been missed. Only the nearest neighbours are listed, so longer bonds may be left out.", "A shallow level's depth isn't the hybrid's own, since the model takes its mass and permittivity from the study in r²SCAN."], "caution": "Some of these results are doubtful; see the notes after them.", "values": {"host_band_gap_eV": 1.46, "stable_charges": [3, 2, 1, 0], "transition_levels": [{"charges": "+3/+2", "above_valence_band_eV": 0.83, "below_conduction_band_eV": 0.63}, {"charges": "+2/+1", "above_valence_band_eV": 1.22, "below_conduction_band_eV": 0.24}, {"charges": "+1/0", "above_valence_band_eV": 1.46, "below_conduction_band_eV": 0.0, "kind": "shallow donor"}], "capture_of_a_carrier": {"charge_before": 2, "captures": "hole", "zero_phonon_line_eV": 0.83, "relaxation_energy_eV": 0.17, "mean_phonon_energy_meV": 27, "huang_rhys_factor": 6.2, "classical_barrier_to_nonradiative_capture_eV": 0.65, "emission_peak_if_radiative_eV": 0.66, "emission_width_at_300_K_eV": 0.23}}, "structure": {"cell": {"a": 5.886}, "sites": [["In", "4a", 0, 0, 0], ["P", "4c", 0.25, 0.25, 0.25]], "relaxed_in": "r²SCAN+rVV10", "starting_structure": "a measured one from the Crystallography Open Database"}, "ground_state": {"method": "r²SCAN+rVV10", "program": "our DFT code", "energy_above_hull_meV_per_atom": 0, "magnetic_order": "none"}, "notes_on_the_results": {"notes": ["VASP then relaxed the perfect cell and five of the defect's structures in DD-RSH-CAM, on the same lattice but without dispersion forces. The perfect cell's atoms hardly moved. The valence-band top is the perfect cell's highest level, moved by r²SCAN's step from its k-point to the true top, and the gap of 1.5 eV is DD-RSH-CAM's by our DFT code. DD-RSH-CAM's share of exact exchange falls from 100% at short range to 10% at long range, which is the inverse of the crystal's electronic permittivity, and is half way between at 0.4 Å.", "With r²SCAN+rVV10, VASP also relaxed the states that are stable or nearly so in a larger supercell, of 128 atoms whose images lie 16.6 Å apart, and corrected them likewise. That changed their energies by −0.13 eV at +3, +0.03 eV at +2 and +0.11 eV at +1. DD-RSH-CAM wasn't run in that cell, and its energies at those charges are given the same changes. A still larger cell might move a level by up to as much again, either way.", "As the Fermi level rises through the gap, the defect's charge goes from +3 to +2, then +1, then 0. (+3/+2) lies 0.83 eV above the valence-band top and 0.63 eV below the conduction-band bottom. (+2/+1) lies 1.22 eV above the valence-band top and 0.24 eV below the conduction-band bottom. (+1/0) is shallow: no deeper state of its electron was found, and a hydrogen-like model with a calculated band mass of 0.097 free-electron masses binds it by under 0.01 eV. No negative state was found to be stable in the gap.", "Counting from the valence-band top, the study from r²SCAN+rVV10's energies, in HSE06's gap of 1.4 eV, has (+3/+2) at 0.71 eV; (+2/+1) at 1.10 eV; (+1/0) shallow, under 0.01 eV from the conduction-band bottom by a hydrogen-like model. That puts (+3/+2) 0.71 eV and (+2/+1) 0.31 eV below HSE06's conduction-band bottom.", "At a charge of +3, it has 4 P at 2.42 to 2.45 Å. At a charge of +2, with one unpaired electron and 56% of the atoms' spin on one Al and two In, it has 4 P at 2.44 to 2.47 Å. At a charge of +1, it has 4 P at 2.44 to 2.50 Å.", "The defect's own relaxation in DD-RSH-CAM gained 0.01 eV at +3, 0.00 eV at +2, 0.01 eV at +1, 0.01 eV at 0 and 0.01 eV at −1.", "At a charge of +2 the defect can capture a hole from the valence-band top, which frees 0.83 eV. The atoms then move, by 1.5 amu^½ Å in mass-weighted distance, and give 0.17 eV to phonons, so the emission peaks at 0.66 eV. Of that relaxation, 0.08 eV is the correction for the cell's size, mostly for the ions' polarisation beyond it. The motion and its forces are only those within the cell. By the forces that set off that motion, the phonons' mean energy is 27 meV, and so the Huang–Rhys factor is 6.2. That makes the band 0.16 eV wide at half its height in the cold, and 0.23 eV at 300 K. The two states' parabolas cross 0.65 eV up, which is the classical barrier to capture without light. Any error in DD-RSH-CAM's gap passes into these energies. Stiff modes rule the phonons' mean energy, so the Huang–Rhys factor is a lower bound. This hybrid's light wasn't checked against measurement.", "At a charge of −1 at least one starting structure didn't settle, or rearranged the whole cell, and is left out.", "The functionals r²SCAN+rVV10, HSE06 and DD-RSH-CAM agree that this defect can turn positive (a donor level), and that it is stable at a charge of +3, +2, +1 and 0. A level counts here however deep it is, and needn't dope the crystal. Of the levels that can be compared, (+3/+2) differs most: r²SCAN+rVV10, HSE06 and DD-RSH-CAM put it 50%, 56% and 57% of the way up their gaps, and differ by 7% of the gap. These results aren't independent: each hybrid starts from r²SCAN+rVV10's structures and spins and tries no other charge, and r²SCAN+rVV10 takes HSE06's band edges.", "Across a series of dopants between the atoms in this crystal, r²SCAN+rVV10, HSE06 and DD-RSH-CAM agree on the trend of the levels that all three give as values. Among 13 dopants, 31 pairs of those levels have the same charges and lie at least 5% of the gap apart in some functional, and all three put 31 of these pairs in the same order. That leaves out any level that one of them doesn't settle, on which they may agree less. On whether a dopant can turn positive, negative, both or neither anywhere in the gap, they agree for 12 of the 13 whose stable charges all three give.", "The remaining notes are on the crystal's structure and ground state.", "At its size, the gap in r²SCAN+rVV10 is typically 20 to 40% too narrow, by our tests, and can be under half the real one."]}, "run_times": {"this_property": ["Our DFT code, r²SCAN DFPT permittivity and Born charges with their ground state (2 atoms, 432 k-points, 2,000-point k-mesh for the density and further k-points of its own for the field's response): 9 s on 4 vCPUs (Intel Xeon).", "Our DFT code, RPA@r²SCAN dielectric matrix at one q-point with its ground state (2 atoms, 2×2×2 k-mesh, 458 empty bands, 150 eV screening cutoff): 2 s on 4 vCPUs (AMD EPYC).", "Our DFT code, DD-RSH-CAM single point (2 atoms, 7×7×7 k-mesh): 8 s on 16 vCPUs (AMD EPYC).", "Our DFT code, DD-RSH-CAM's screened stand-in single point with band energies (2 atoms, 7×7×7 k-mesh, bands at 2 k-points): 17 s on 16 vCPUs (AMD EPYC).", "Our DFT code, r²SCAN single point, 2 runs (2 atoms): 2 s (6×6×6 k-mesh) and 3 s (9×9×9 k-mesh) on 4 vCPUs (Intel Xeon).", "Our DFT code, r²SCAN single point with band energies, 3 runs (2 atoms): from 4 s (7×7×7 k-mesh, bands at 4 k-points) to 7 s (6×6×6 k-mesh, bands at 45 k-points) on 4 vCPUs, summing to 17 s.", "Our DFT code, HSE06 single point with band energies (2 atoms, 7×7×7 k-mesh, bands at 2 k-points): 11 s on 16 vCPUs (AMD EPYC).", "Our DFT code, r²SCAN DFPT Γ-point phonons, permittivity and Born charges with their ground state (2 atoms, 432 k-points, 2,000-point k-mesh for the density and further k-points of its own for the field's response): 14 s on 4 vCPUs (AMD EPYC).", "pydefect, finite-size charge corrections, 25 runs: 1 to 4 s each on 4 vCPUs (AMD EPYC), summing to 44 s.", "Its runs, timed or not, include those on the perfect crystal, and the semilocal search for the defect's structures."]}}